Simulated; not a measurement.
{"formula": "Ba3SbP", "space_group": "P2_1/c", "property": "electronic permittivity and Born charges", "method": {"name": "HSE06 perturbation theory, with the ions held, on the structure from r²SCAN+rVV10", "program": "dft", "known_error": "In our tests of HSE06 on 19 crystals without moments, the electronic permittivity was typically 2% from the measured one, and at worst 35% too low."}, "notes": ["The structure's stability wasn't tested in HSE06.", "The values leave out spin–orbit coupling.", "The remaining notes are on the crystal's structure and ground state.", "Without spin–orbit coupling, a narrow gap in r²SCAN+rVV10 of a compound of Sb, Te, Hg or Tl can be too wide as well as too narrow."], "caution": "Some of these results are doubtful; see the notes after them.", "values": {"electronic_permittivity": null, "refractive_index": null, "principal_refractive_indices": null, "birefringence": null, "reflectance_below_the_gap": null, "electronic_polarisability_Å3_per_formula_unit": null, "electronic_permittivity_tensor": null, "born_charges_e": null}, "structure": {"cell": {"a": 9.634, "b": 8.948, "c": 9.319, "beta": 100.26}, "sites": [["Ba", "4e", 0.0464, 0.0005, 0.2192], ["Ba", "4e", 0.2602, 0.6109, 0.0783], ["Ba", "4e", 0.3718, 0.2082, 0.9793], ["Sb", "4e", 0.4062, 0.5654, 0.7628], ["P", "4e", 0.0636, 0.216, 0.5159]], "relaxed_in": "r²SCAN+rVV10", "starting_structure": "a calculated one from the Alexandria database"}, "ground_state": {"method": "r²SCAN+rVV10", "program": "dft", "energy_above_hull_meV_per_atom": 29, "magnetic_order": "none"}, "notes_on_the_results": {"notes": ["Those differ slightly, which adds to the error of any difference between the runs, and can by itself fail a check.", "The numbers that follow are only as calculated, and are too unsure to count as results. The response to a field didn't converge with the k-points of our usual mesh, and no finer one was run.", "Electronic permittivity ε∞, with the ions held: 7.42 along b, and from 7.70 to 8.20 in the plane of a and c, with a mean of 7.77. Well below the gap and above the vibrations, the mean gives a refractive index of 2.788, and the birefringence is 0.141.", "Born charges in e, as means over directions: Ba1 +2.31 (principal values +1.91, +2.39 and +2.63), Ba2 +2.33 (principal values +1.52, +2.40 and +3.08), Ba3 +2.33 (principal values +1.80, +2.46 and +2.72), Sb −3.24 (principal values −3.48, −3.29 and −2.96), P −3.73 (principal values −4.18, −3.81 and −3.19).", "Where the gap without exact exchange is narrow or closed, as it is here, HSE06's electronic permittivity can be far off."]}, "run_times": {"this_property": ["HSE06 single point (20 atoms, 12 k-points): 65 s on 16 vCPUs (Intel Xeon).", "HSE06 DFPT permittivity and Born charges with their ground state (20 atoms, 12 k-points): 61 min on 32 vCPUs (Intel Xeon).", "r²SCAN DFPT permittivity and Born charges with their ground state (20 atoms, 12 k-points): 4.6 min on 16 vCPUs (Intel Xeon).", "r²SCAN DFPT permittivity and Born charges with their ground state (20 atoms, 36 k-points, further k-points of its own for the field's response): 3.2 min on 16 vCPUs (Intel Xeon).", "Together these used 35 vCPU-hours."]}}